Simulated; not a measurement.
{"formula": "ZnS", "space_group": "P3m1", "property": "point defect", "of": {"defect": "S vacancy", "site": ["S", "1a", 0, 0, 0.3442]}, "method": {"name": "DD-RSH-CAM supercell at one k-point, with the atoms held where r²SCAN left them after a search in PBEsol, and corrected for its size", "program": "VASP 6.6.1, with our DFT code for the band gap and the permittivities, and pydefect 0.10.1 for the correction", "known_error": "Seven anion vacancies' levels were 0.2 eV from measured ones on average."}, "notes": ["The remaining notes are on the crystal's structure and ground state.", "The gap in r²SCAN is typically 20 to 30% too narrow, by our tests."], "caution": "Some of these results are doubtful; see the notes after them.", "structure": {"cell": {"a": 3.81, "c": 24.91}, "sites": [["Zn", "1a", 0, 0, 0], ["Zn", "1a", 0, 0, 0.2504], ["Zn", "1a", 0, 0, 0.6253], ["Zn", "1b", "1/3", "2/3", 0.1251], ["Zn", "1b", "1/3", "2/3", 0.3755], ["Zn", "1b", "1/3", "2/3", 0.7502], ["Zn", "1c", "2/3", "1/3", 0.5004], ["Zn", "1c", "2/3", "1/3", 0.8751], ["S", "1a", 0, 0, 0.0937], ["S", "1a", 0, 0, 0.3442], ["S", "1a", 0, 0, 0.719], ["S", "1b", "1/3", "2/3", 0.2189], ["S", "1b", "1/3", "2/3", 0.4691], ["S", "1b", "1/3", "2/3", 0.8439], ["S", "1c", "2/3", "1/3", 0.594], ["S", "1c", "2/3", "1/3", 0.9688]], "relaxed_in": "r²SCAN", "starting_structure": "a calculated one from the Materials Project"}, "values": {"host_band_gap_eV": 4.1, "stable_charges": [2, 0, -1, -2], "transition_levels": [{"charges": "+2/0", "above_valence_band_eV": 1.86, "below_conduction_band_eV": 2.24}, {"charges": "0/-1", "above_valence_band_eV": 3.65, "below_conduction_band_eV": 0.44}, {"charges": "-1/-2", "above_valence_band_eV": 3.83, "below_conduction_band_eV": 0.26}]}, "ground_state": {"method": "r²SCAN", "program": "our DFT code", "energy_above_hull_meV_per_atom": 0, "magnetic_order": "none"}, "notes_on_the_results": {"notes": ["Charges from +2 to −2 were calculated, in a supercell of 112 atoms whose images lie 10.1 Å apart. There, at one mean-value k-point, away from Γ, VASP relaxed 15 defect structures with PBEsol, and then, with r²SCAN, the best at each charge that the defect held. A relaxation stops, often at its first step in the second functional, once it is predicted to gain under 4 meV more in the first or 8 meV in the second, and that gain is counted. One that runs out of steps may have up to 50 meV left. The size correction (after Kumagai and Oba) uses a static permittivity of 8.5 to 8.6 by axis. Of three sites it is on the one that is lowest at a charge of +2, by 0.06 and 0.10 eV in PBEsol. Its other charges were started only there, and on another site its levels may differ. Of the eight sites that S has, only three were calculated.", "VASP then ran DD-RSH-CAM on five of the defect's structures and on the perfect cell, with the atoms held. Those are the states that were stable in r²SCAN or might become so, and the hybrid hasn't tested any other charge. The valence-band top is the perfect cell's highest level, moved by r²SCAN's step from its k-point to the true top, and the gap of 4.1 eV is DD-RSH-CAM's by our DFT code. DD-RSH-CAM's share of exact exchange falls from 100% at short range to 18% at long range, which is the inverse of the crystal's electronic permittivity, and is half way between at 0.4 Å.", "As the Fermi level rises through the gap, the defect's charge goes from +2 to 0, then −1, then −2. (+2/0) lies 1.86 eV above the valence-band top and 2.24 eV below the conduction-band bottom. It takes more than one electron at once (negative U), and there the charge +1 lies 0.27 eV higher. (0/−1) lies 3.65 eV above the valence-band top and 0.44 eV below the conduction-band bottom. (−1/−2) lies 3.83 eV above the valence-band top and 0.26 eV below the conduction-band bottom.", "Counting from the valence-band top, the study from r²SCAN's energies, in HSE06's gap of 3.4 eV, has (+2/0) at 1.61 eV; (0/−2) at 2.98 eV. That puts (+2/0) 1.77 eV and (0/−2) 0.40 eV below HSE06's conduction-band bottom.", "At a charge of +2, its 4 nearest Zn (at first 2.33 Å away) move about 0.6 Å outwards. At a charge of 0, its 4 nearest Zn (at first 2.33 Å away) move by up to 0.5 Å outwards and 0.5 Å inwards. At a charge of −1, with one unpaired electron and 63% of the atoms' spin on four Zn, its 4 nearest Zn (at first 2.33 Å away) move about 0.45 Å inwards. At a charge of −2, its 4 nearest Zn (at first 2.33 Å away) move about 0.5 Å inwards.", "That near the conduction-band bottom, and at so high a charge, (−1/−2) may not lie in the gap at all, given the error of the correction for the cell's size.", "The charge −1 is stable by only 0.09 eV, which is within this method's error, so it may not be stable at all.", "Another form of this crystal is 1 meV per atom lower, so this one may be unstable to a distortion that this supercell can't hold."]}, "run_times": {"this_property": ["Our DFT code, r²SCAN DFPT permittivity and Born charges with their ground state (16 atoms, 98 k-points, further k-points of its own for the field's response): 42 s on 16 vCPUs (AMD EPYC).", "Our DFT code, RPA@r²SCAN dielectric matrix at one q-point with its ground state (16 atoms, 4 k-points, 1,306 empty bands, 150 eV screening cutoff): 41 s on 16 vCPUs (AMD EPYC).", "Our DFT code, DD-RSH-CAM single point (16 atoms, 36 k-points): 49 s on 16 vCPUs (AMD EPYC).", "Our DFT code, r²SCAN single point (16 atoms, 36 k-points): 10 s on 4 vCPUs (AMD EPYC).", "Our DFT code, HSE06 single point (16 atoms, 36 k-points): 42 s on 16 vCPUs (AMD EPYC).", "Our DFT code, r²SCAN single point with band energies (16 atoms, 144 k-points, bands at 4 k-points): 22 s on 4 vCPUs (AMD EPYC).", "Our DFT code, r²SCAN DFPT Γ-point phonons, permittivity and Born charges with their ground state (16 atoms, 98 k-points, further k-points of its own for the field's response): 89 s on 16 vCPUs (AMD EPYC).", "pydefect, finite-size charge corrections, 20 runs: 2 to 3 s each on 4 vCPUs (AMD EPYC), summing to 49 s.", "Its runs, timed or not, include those on the perfect crystal, and the semilocal search for the defect's structures."]}}